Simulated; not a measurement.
{"series": "Responses to fields and strains: GaN with 8 X on cation sites, in a cell of 48 formula units, stress-free", "what_changes": "the element X", "about": "These values are gathered from the members' own records, and the series may have further members that aren't given here. A pair of members is compared in the methods that have both. The methods disagree on it if two put it in opposite orders, each by more than any stated margin, and it's otherwise too close to tell if one is within that margin. Signs are counted likewise. A percentage is null where the mean size is within the margin. Agreement between methods doesn't show that they're right.", "quantities": [{"quantity": "the wurtzite phase's static permittivity along c", "methods_and_checks": ["DFT, for one domain at 0 K, from structures that the learned potential PET-MAD proposed. Each functional has its own relaxations. Against measurements, the static permittivity of stress-free cells in r²SCAN+rVV10 had errors of +0 to +1% (2 values) in GaN."], "members": [{"member": "Sc", "r²SCAN+rVV10": 11.7, "r²SCAN": 11.78, "PBEsol": 12.37, "LDA": 11.94, "HSE06": 11.39}, {"member": "B", "r²SCAN+rVV10": 11.84, "r²SCAN": 11.77, "PBEsol": 12.87, "LDA": 13.41, "HSE06": 11.25}, {"member": "Y", "r²SCAN+rVV10": 12.55, "r²SCAN": 12.65, "PBEsol": 13.28, "LDA": 12.81, "HSE06": 12.24}, {"member": "Gd", "r²SCAN+rVV10": 12.64, "r²SCAN": 12.75, "PBEsol": 13.36, "LDA": 12.9, "HSE06": 12.34}, {"member": "La", "r²SCAN+rVV10": 14.41, "r²SCAN": 14.58, "PBEsol": 15.4, "LDA": 14.87, "HSE06": 13.94}, {"member": "Lu", "r²SCAN+rVV10": 11.68, "r²SCAN": 11.76, "PBEsol": 12.34, "LDA": 11.88, "HSE06": 11.47}, {"member": "In", "r²SCAN+rVV10": 11.2, "r²SCAN": 11.3, "PBEsol": 11.96, "LDA": 11.4, "HSE06": 10.82}, {"member": "Er", "r²SCAN+rVV10": 12.11, "r²SCAN": 12.2, "PBEsol": 12.8, "LDA": 12.34, "HSE06": 11.85}, {"member": "Nd", "r²SCAN+rVV10": 13.3, "r²SCAN": 13.43, "PBEsol": 14.1, "LDA": 13.57, "HSE06": 12.94}, {"member": "Dy", "r²SCAN+rVV10": 12.36, "r²SCAN": 12.46, "PBEsol": 13.07, "LDA": 12.6, "HSE06": 12.09}, {"member": "Yb", "r²SCAN+rVV10": 11.88, "r²SCAN": 11.96, "PBEsol": 12.54, "LDA": 12.08, "HSE06": 11.62}, {"member": "Sb", "note": "Its own record lists a doubt. In r²SCAN+rVV10, r²SCAN, PBEsol and LDA the wurtzite phase's gap is under 0.6 eV, where a functional's error in the gap can weigh heavily on the responses.", "r²SCAN+rVV10": 19.18, "r²SCAN": 19.38, "PBEsol": 22.61, "LDA": 21.41, "HSE06": 16.81}, {"member": "Cr", "note": "No value in r²SCAN+rVV10. Its gap is under 0.3 eV, so no response was calculated. Its own record lists a doubt. In HSE06 the wurtzite cell would deform if it were wholly free, so its permittivity is only that of a held cell."}, {"member": "Fe", "note": "Its own record lists a doubt. In the wurtzite phase the DFT code warned of lower_energy_magnetic_state.", "r²SCAN+rVV10": 11.7, "r²SCAN": 11.79, "HSE06": 11.13}]}, {"quantity": "the wurtzite phase's e33, in C/m²", "methods_and_checks": ["DFT, for one domain at 0 K, from structures that the learned potential PET-MAD proposed. Each functional has its own relaxations. This quantity wasn't checked against measurements in GaN."], "members": [{"member": "Sc", "r²SCAN+rVV10": 1.21, "r²SCAN": 1.13, "PBEsol": 1.16, "LDA": 1.24, "HSE06": 1.17}, {"member": "B", "r²SCAN+rVV10": -0.02, "r²SCAN": 0.03, "PBEsol": -0.34, "LDA": -1.14, "HSE06": 0.17}, {"member": "Y", "r²SCAN+rVV10": 1.36, "r²SCAN": 1.29, "PBEsol": 1.35, "LDA": 1.43, "HSE06": 1.34}, {"member": "Gd", "r²SCAN+rVV10": 1.2, "r²SCAN": 1.14, "PBEsol": 1.2, "LDA": 1.27, "HSE06": 1.19}, {"member": "La", "r²SCAN+rVV10": 0.91, "r²SCAN": 0.85, "PBEsol": 0.97, "LDA": 1.03, "HSE06": 0.9}, {"member": "Lu", "r²SCAN+rVV10": 1.26, "r²SCAN": 1.19, "PBEsol": 1.21, "LDA": 1.28, "HSE06": 1.25}, {"member": "In", "r²SCAN+rVV10": 0.89, "r²SCAN": 0.83, "PBEsol": 0.84, "LDA": 0.9, "HSE06": 0.85}, {"member": "Er", "r²SCAN+rVV10": 1.3, "r²SCAN": 1.22, "PBEsol": 1.27, "LDA": 1.34, "HSE06": 1.27}, {"member": "Nd", "r²SCAN+rVV10": 1.02, "r²SCAN": 0.96, "PBEsol": 1.07, "LDA": 1.13, "HSE06": 1.04}, {"member": "Dy", "r²SCAN+rVV10": 1.26, "r²SCAN": 1.19, "PBEsol": 1.25, "LDA": 1.32, "HSE06": 1.24}, {"member": "Yb", "r²SCAN+rVV10": 1.31, "r²SCAN": 1.24, "PBEsol": 1.27, "LDA": 1.34, "HSE06": 1.28}, {"member": "Sb", "note": "Its own record lists a doubt. In r²SCAN+rVV10, r²SCAN, PBEsol and LDA the wurtzite phase's gap is under 0.6 eV, where a functional's error in the gap can weigh heavily on the responses.", "r²SCAN+rVV10": 0.19, "r²SCAN": 0.13, "PBEsol": 0.09, "LDA": 0.16, "HSE06": 0.23}, {"member": "Cr", "note": "No value in r²SCAN+rVV10. Its gap is under 0.3 eV, so no response was calculated."}, {"member": "Fe", "note": "Its own record lists a doubt. In the wurtzite phase the DFT code warned of lower_energy_magnetic_state.", "r²SCAN+rVV10": 0.78, "r²SCAN": 0.72, "HSE06": 0.76}], "agreement": {"margin": 0.015, "all methods": {"on_each_member's_sign": {"agree": 12, "disagree": 1}, "on_each_pair's_order": {"agree": 74, "disagree": 0, "too_close_to_tell": 4}}, "r²SCAN against r²SCAN+rVV10": {"on_each_member's_sign": {"agree": 12, "disagree": 1}, "on_each_pair's_order": {"agree": 75, "disagree": 0, "too_close_to_tell": 3}, "mean_difference": -0.0577, "mean_absolute_difference_as_percent_of_the_mean_size": 6.7, "mean_absolute_difference_in_changes_between_members_as_percent_of_their_mean_size": 5.5}, "HSE06 against r²SCAN+rVV10": {"on_each_member's_sign": {"agree": 12, "disagree": 1}, "on_each_pair's_order": {"agree": 75, "disagree": 0, "too_close_to_tell": 3}, "mean_difference": 0.00154, "mean_absolute_difference_as_percent_of_the_mean_size": 3.8, "mean_absolute_difference_in_changes_between_members_as_percent_of_their_mean_size": 11.5}, "PBEsol against r²SCAN+rVV10": {"on_each_member's_sign": {"agree": 12, "disagree": 0}, "on_each_pair's_order": {"agree": 62, "disagree": 0, "too_close_to_tell": 4}, "mean_difference": -0.0458, "mean_absolute_difference_as_percent_of_the_mean_size": 6.5, "mean_absolute_difference_in_changes_between_members_as_percent_of_their_mean_size": 20.3}, "LDA against r²SCAN+rVV10": {"on_each_member's_sign": {"agree": 12, "disagree": 0}, "on_each_pair's_order": {"agree": 62, "disagree": 0, "too_close_to_tell": 4}, "mean_difference": -0.0492, "mean_absolute_difference_as_percent_of_the_mean_size": 14.3, "mean_absolute_difference_in_changes_between_members_as_percent_of_their_mean_size": 51.2}}}, {"quantity": "the wurtzite phase's d33 with its plane clamped, in pm/V", "methods_and_checks": ["DFT, for one domain at 0 K, from structures that the learned potential PET-MAD proposed. Each functional has its own relaxations. This quantity wasn't checked against measurements in GaN."], "members": [{"member": "Sc", "r²SCAN+rVV10": 3.89, "r²SCAN": 3.67, "PBEsol": 3.95, "LDA": 3.98, "HSE06": 3.74}, {"member": "B", "r²SCAN+rVV10": -0.06, "r²SCAN": 0.07, "PBEsol": -0.95, "LDA": -3.72, "HSE06": 0.41}, {"member": "Y", "r²SCAN+rVV10": 4.8, "r²SCAN": 4.6, "PBEsol": 5.05, "LDA": 5.02, "HSE06": 4.73}, {"member": "Gd", "r²SCAN+rVV10": 4.17, "r²SCAN": 3.97, "PBEsol": 4.43, "LDA": 4.4, "HSE06": 4.12}, {"member": "La", "r²SCAN+rVV10": 3.17, "r²SCAN": 2.98, "PBEsol": 3.6, "LDA": 3.6, "HSE06": 3.11}, {"member": "Lu", "r²SCAN+rVV10": 4.26, "r²SCAN": 4.03, "PBEsol": 4.33, "LDA": 4.28, "HSE06": 4.24}, {"member": "In", "r²SCAN+rVV10": 2.47, "r²SCAN": 2.31, "PBEsol": 2.44, "LDA": 2.45, "HSE06": 2.35}, {"member": "Er", "r²SCAN+rVV10": 4.49, "r²SCAN": 4.27, "PBEsol": 4.66, "LDA": 4.61, "HSE06": 4.4}, {"member": "Nd", "r²SCAN+rVV10": 3.49, "r²SCAN": 3.32, "PBEsol": 3.94, "LDA": 3.87, "HSE06": 3.59}, {"member": "Dy", "r²SCAN+rVV10": 4.36, "r²SCAN": 4.16, "PBEsol": 4.61, "LDA": 4.56, "HSE06": 4.31}, {"member": "Yb", "r²SCAN+rVV10": 4.51, "r²SCAN": 4.28, "PBEsol": 4.62, "LDA": 4.58, "HSE06": 4.41}, {"member": "Sb", "note": "Its own record lists a doubt. In r²SCAN+rVV10, r²SCAN, PBEsol and LDA the wurtzite phase's gap is under 0.6 eV, where a functional's error in the gap can weigh heavily on the responses.", "r²SCAN+rVV10": 0.61, "r²SCAN": 0.41, "PBEsol": 0.33, "LDA": 0.52, "HSE06": 0.74}, {"member": "Cr", "note": "No value in r²SCAN+rVV10. Its gap is under 0.3 eV, so no response was calculated."}, {"member": "Fe", "note": "Its own record lists a doubt. In the wurtzite phase the DFT code warned of lower_energy_magnetic_state.", "r²SCAN+rVV10": 2.09, "r²SCAN": 1.95, "HSE06": 2.05}], "agreement": {"margin": 0.05, "all methods": {"on_each_member's_sign": {"agree": 12, "disagree": 1}, "on_each_pair's_order": {"agree": 73, "disagree": 1, "too_close_to_tell": 4}}, "r²SCAN against r²SCAN+rVV10": {"on_each_member's_sign": {"agree": 12, "disagree": 1}, "on_each_pair's_order": {"agree": 77, "disagree": 0, "too_close_to_tell": 1}, "mean_difference": -0.172, "mean_absolute_difference_as_percent_of_the_mean_size": 5.9, "mean_absolute_difference_in_changes_between_members_as_percent_of_their_mean_size": 4.5}, "HSE06 against r²SCAN+rVV10": {"on_each_member's_sign": {"agree": 12, "disagree": 1}, "on_each_pair's_order": {"agree": 77, "disagree": 0, "too_close_to_tell": 1}, "mean_difference": -0.00385, "mean_absolute_difference_as_percent_of_the_mean_size": 3.4, "mean_absolute_difference_in_changes_between_members_as_percent_of_their_mean_size": 9.1}, "PBEsol against r²SCAN+rVV10": {"on_each_member's_sign": {"agree": 12, "disagree": 0}, "on_each_pair's_order": {"agree": 61, "disagree": 1, "too_close_to_tell": 4}, "mean_difference": 0.0708, "mean_absolute_difference_as_percent_of_the_mean_size": 8.1, "mean_absolute_difference_in_changes_between_members_as_percent_of_their_mean_size": 22.2}, "LDA against r²SCAN+rVV10": {"on_each_member's_sign": {"agree": 12, "disagree": 0}, "on_each_pair's_order": {"agree": 62, "disagree": 1, "too_close_to_tell": 3}, "mean_difference": -0.167, "mean_absolute_difference_as_percent_of_the_mean_size": 13.7, "mean_absolute_difference_in_changes_between_members_as_percent_of_their_mean_size": 47.1}}}, {"quantity": "the wurtzite phase's thickness coupling kt², in %", "methods_and_checks": ["DFT, for one domain at 0 K, from structures that the learned potential PET-MAD proposed. Each functional has its own relaxations. This quantity wasn't checked against measurements in GaN."], "members": [{"member": "Sc", "r²SCAN+rVV10": 4.3, "r²SCAN": 3.8, "PBEsol": 4.0, "LDA": 4.5, "HSE06": 4.2}, {"member": "B", "r²SCAN+rVV10": 0.0, "r²SCAN": 0.0, "PBEsol": 0.3, "LDA": 3.5, "HSE06": 0.1}, {"member": "Y", "r²SCAN+rVV10": 5.5, "r²SCAN": 5.0, "PBEsol": 5.5, "LDA": 5.9, "HSE06": 5.5}, {"member": "Gd", "r²SCAN+rVV10": 4.3, "r²SCAN": 3.8, "PBEsol": 4.3, "LDA": 4.7, "HSE06": 4.3}, {"member": "La", "r²SCAN+rVV10": 2.2, "r²SCAN": 1.9, "PBEsol": 2.5, "LDA": 2.8, "HSE06": 2.2}, {"member": "Lu", "r²SCAN+rVV10": 4.9, "r²SCAN": 4.4, "PBEsol": 4.6, "LDA": 4.9, "HSE06": 4.9}, {"member": "In", "r²SCAN+rVV10": 2.2, "r²SCAN": 1.9, "PBEsol": 1.9, "LDA": 2.1, "HSE06": 2.1}, {"member": "Er", "r²SCAN+rVV10": 5.2, "r²SCAN": 4.6, "PBEsol": 5.0, "LDA": 5.4, "HSE06": 5.1}, {"member": "Nd", "r²SCAN+rVV10": 2.9, "r²SCAN": 2.6, "PBEsol": 3.3, "LDA": 3.5, "HSE06": 3.1}, {"member": "Dy", "r²SCAN+rVV10": 4.8, "r²SCAN": 4.3, "PBEsol": 4.7, "LDA": 5.1, "HSE06": 4.8}, {"member": "Yb", "r²SCAN+rVV10": 5.3, "r²SCAN": 4.8, "PBEsol": 5.0, "LDA": 5.4, "HSE06": 5.2}, {"member": "Sb", "note": "Its own record lists a doubt. In r²SCAN+rVV10, r²SCAN, PBEsol and LDA the wurtzite phase's gap is under 0.6 eV, where a functional's error in the gap can weigh heavily on the responses.", "r²SCAN+rVV10": 0.1, "r²SCAN": 0.0, "PBEsol": 0.0, "LDA": 0.0, "HSE06": 0.1}, {"member": "Cr", "note": "No value in r²SCAN+rVV10. Its gap is under 0.3 eV, so no response was calculated."}, {"member": "Fe", "note": "Its own record lists a doubt. In the wurtzite phase the DFT code warned of lower_energy_magnetic_state.", "r²SCAN+rVV10": 1.5, "r²SCAN": 1.3, "HSE06": 1.6}], "agreement": {"margin": 0.15, "all methods": {"on_each_member's_sign": {"agree": 11, "disagree": 0, "too_close_to_tell": 2}, "on_each_pair's_order": {"agree": 70, "disagree": 2, "too_close_to_tell": 6}}, "r²SCAN against r²SCAN+rVV10": {"on_each_member's_sign": {"agree": 11, "disagree": 0, "too_close_to_tell": 2}, "on_each_pair's_order": {"agree": 73, "disagree": 0, "too_close_to_tell": 5}, "mean_difference": -0.369, "mean_absolute_difference_as_percent_of_the_mean_size": 11.1, "mean_absolute_difference_in_changes_between_members_as_percent_of_their_mean_size": 9.0}, "HSE06 against r²SCAN+rVV10": {"on_each_member's_sign": {"agree": 11, "disagree": 0, "too_close_to_tell": 2}, "on_each_pair's_order": {"agree": 73, "disagree": 0, "too_close_to_tell": 5}, "mean_difference": 0.0, "mean_absolute_difference_as_percent_of_the_mean_size": 1.9, "mean_absolute_difference_in_changes_between_members_as_percent_of_their_mean_size": 4.4}, "PBEsol against r²SCAN+rVV10": {"on_each_member's_sign": {"agree": 10, "disagree": 0, "too_close_to_tell": 2}, "on_each_pair's_order": {"agree": 61, "disagree": 0, "too_close_to_tell": 5}, "mean_difference": -0.05, "mean_absolute_difference_as_percent_of_the_mean_size": 6.2, "mean_absolute_difference_in_changes_between_members_as_percent_of_their_mean_size": 13.2}, "LDA against r²SCAN+rVV10": {"on_each_member's_sign": {"agree": 10, "disagree": 0, "too_close_to_tell": 2}, "on_each_pair's_order": {"agree": 58, "disagree": 2, "too_close_to_tell": 6}, "mean_difference": 0.508, "mean_absolute_difference_as_percent_of_the_mean_size": 15.6, "mean_absolute_difference_in_changes_between_members_as_percent_of_their_mean_size": 35.5}}}, {"quantity": "the wurtzite phase's C33, in GPa", "methods_and_checks": ["DFT, for one domain at 0 K, from structures that the learned potential PET-MAD proposed. Each functional has its own relaxations. Against measurements, the stiffness of stress-free cells in r²SCAN+rVV10 had errors of −2 to +5% (5 values) in GaN."], "members": [{"member": "Sc", "r²SCAN+rVV10": 310.0, "r²SCAN": 309.0, "PBEsol": 294.0, "LDA": 312.0, "HSE06": 312.0}, {"member": "B", "r²SCAN+rVV10": 396.0, "r²SCAN": 399.0, "PBEsol": 354.0, "LDA": 307.0, "HSE06": 408.0}, {"member": "Y", "r²SCAN+rVV10": 283.0, "r²SCAN": 281.0, "PBEsol": 267.0, "LDA": 284.0, "HSE06": 284.0}, {"member": "Gd", "r²SCAN+rVV10": 289.0, "r²SCAN": 286.0, "PBEsol": 271.0, "LDA": 289.0, "HSE06": 288.0}, {"member": "La", "r²SCAN+rVV10": 288.0, "r²SCAN": 285.0, "PBEsol": 269.0, "LDA": 287.0, "HSE06": 288.0}, {"member": "Lu", "r²SCAN+rVV10": 296.0, "r²SCAN": 294.0, "PBEsol": 280.0, "LDA": 298.0, "HSE06": 294.0}, {"member": "In", "r²SCAN+rVV10": 362.0, "r²SCAN": 358.0, "PBEsol": 344.0, "LDA": 369.0, "HSE06": 363.0}, {"member": "Er", "r²SCAN+rVV10": 289.0, "r²SCAN": 287.0, "PBEsol": 273.0, "LDA": 290.0, "HSE06": 288.0}, {"member": "Nd", "r²SCAN+rVV10": 292.0, "r²SCAN": 288.0, "PBEsol": 272.0, "LDA": 291.0, "HSE06": 289.0}, {"member": "Dy", "r²SCAN+rVV10": 288.0, "r²SCAN": 286.0, "PBEsol": 271.0, "LDA": 289.0, "HSE06": 287.0}, {"member": "Yb", "r²SCAN+rVV10": 291.0, "r²SCAN": 289.0, "PBEsol": 275.0, "LDA": 293.0, "HSE06": 291.0}, {"member": "Sb", "note": "Its own record lists a doubt. In r²SCAN+rVV10, r²SCAN, PBEsol and LDA the wurtzite phase's gap is under 0.6 eV, where a functional's error in the gap can weigh heavily on the responses.", "r²SCAN+rVV10": 311.0, "r²SCAN": 305.0, "PBEsol": 287.0, "LDA": 309.0, "HSE06": 313.0}, {"member": "Cr", "note": "No value in r²SCAN+rVV10. Its gap is under 0.3 eV, so no response was calculated."}, {"member": "Fe", "note": "Its own record lists a doubt. In the wurtzite phase the DFT code warned of lower_energy_magnetic_state.", "r²SCAN+rVV10": 372.0, "r²SCAN": 368.0, "HSE06": 372.0}], "agreement": {"margin": 1.5, "all methods": {"on_each_member's_sign": {"agree": 13, "disagree": 0}, "on_each_pair's_order": {"agree": 63, "disagree": 3, "too_close_to_tell": 12}}, "r²SCAN against r²SCAN+rVV10": {"on_each_member's_sign": {"agree": 13, "disagree": 0}, "on_each_pair's_order": {"agree": 69, "disagree": 0, "too_close_to_tell": 9}, "mean_difference": -2.46, "mean_absolute_difference_as_percent_of_the_mean_size": 0.9, "mean_absolute_difference_in_changes_between_members_as_percent_of_their_mean_size": 5.7}, "HSE06 against r²SCAN+rVV10": {"on_each_member's_sign": {"agree": 13, "disagree": 0}, "on_each_pair's_order": {"agree": 67, "disagree": 0, "too_close_to_tell": 11}, "mean_difference": 0.769, "mean_absolute_difference_as_percent_of_the_mean_size": 0.6, "mean_absolute_difference_in_changes_between_members_as_percent_of_their_mean_size": 8.8}, "PBEsol against r²SCAN+rVV10": {"on_each_member's_sign": {"agree": 12, "disagree": 0}, "on_each_pair's_order": {"agree": 55, "disagree": 0, "too_close_to_tell": 11}, "mean_difference": -19.8, "mean_absolute_difference_as_percent_of_the_mean_size": 6.4, "mean_absolute_difference_in_changes_between_members_as_percent_of_their_mean_size": 18.6}, "LDA against r²SCAN+rVV10": {"on_each_member's_sign": {"agree": 12, "disagree": 0}, "on_each_pair's_order": {"agree": 54, "disagree": 3, "too_close_to_tell": 9}, "mean_difference": -6.42, "mean_absolute_difference_as_percent_of_the_mean_size": 2.9, "mean_absolute_difference_in_changes_between_members_as_percent_of_their_mean_size": 51.5}}}]}